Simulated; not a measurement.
{"material": "amorphous Al₇₈Mg₂₂ oxide", "family": "silicate glasses and oxynitrides", "design": {"base": "Al", "second": "Mg", "second_percent": 22, "third": null, "third_percent": 0, "fourth": null, "fourth_percent": 0, "nitrogen": 0}, "nominal_atomic_percent": {"Al": 32.64, "Mg": 9.21, "O": 58.16}, "method": "The learned potential PET-MAD-S 1.6 cooled 6 melts of about 98 atoms (starting temperature 3100 to 3600 K) at 68 to 79 K/ps, with its pressure corrected to DFT's, to 45% of their starting temperature, and then to 300 K in a few ps. r²SCAN+rVV10 then relaxed each glass's atoms and volume at 0 K. Springs kept the hot anions from pairing. So fast a quench leaves more disorder than a real glass has, and the composition may really crystallise or unmix. VASP then calculated the cells in r²SCAN+rVV10 at one k-point, without spin. A cell counts as relaxed if no force is over 0.15 eV/Å. A learned potential proposes how the ions follow a strain or a field, and directions in which it slides are pinned. That can leave one cell's modulus a fifth too high. The moduli are Voigt's averages, an upper bound. Neighbours are counted within 1.32 times the cation's usual distance to its three nearest anions, and their means are over the cations. The mean bond length averages each kind of bond's median. The formation energy is from the elements' crystals and molecules, whose runs had their own cutoff and k-meshes, with no correction. The electrons' responses are plain r²SCAN's. The spectrum is of independent electrons on a finer mesh, with the empty bands raised by HSE06's shift. Tauc's line is fitted where α is 30,000 to 200,000 per cm, and no gap is given where it ends well below the cells' lowest transitions. The index is at 633 nm, from ε∞ in a finite field, with that spectrum's dispersion.", "check_against_measurements": {"summary": "Against measurements on dense films and bulk glasses of oxides and oxynitrides, this method's mean error, and its root-mean-square error in a change, were: density 1% low and 5% (45 cases); Young's modulus 18% low and 21% (29 cases); index 1% high and 3% (34 cases); dielectric constant κ 3% low and 37% (76 cases); Tauc gap 13% low and 23% (31 cases, and 1 with no value). Over amorphous materials of all sorts, they were 1% high and 2% for 50 bond lengths, and 1% high and 13% for 53 coordination numbers. No formation energy or thermal conductivity was compared.", "properties": {"density": {"bar": "met", "least_change_taken_as_resolved": "12%"}, "Young's modulus": {"bar": "missed, with an error in a change of 21% (23% among films), against a bar of 11% and 64% for predicting no change", "least_change_taken_as_resolved": "26%"}, "refractive index": {"bar": "missed, with an error in a change of 4.1% among films, against a bar of 3.5% and 19% for predicting no change", "least_change_taken_as_resolved": "7%"}, "dielectric constant κ": {"bar": "missed, with an error in a change of 37% (45% among films), against a bar of 15% and 90% for predicting no change", "least_change_taken_as_resolved": "57%"}, "Tauc gap": {"bar": "missed, with an error in a change of 23%, against a bar of 9% and 39% for predicting no change", "least_change_taken_as_resolved": "26%"}, "mean bond length": {"bar": "missed, with an error in a change of 2.7% among films, against a bar of 2% and 22% for predicting no change", "least_change_taken_as_resolved": "4%"}, "mean coordination number": {"bar": "missed, with an error in a change of 13% (15% among films), against a bar of 10% and 69% for predicting no change", "least_change_taken_as_resolved": "17%"}}}, "density_g_per_cm3": {"mean": 3.069, "standard_error": 0.022, "cells": 6}, "youngs_modulus_gpa": {"mean": 144.764, "standard_error": 3.011, "cells": 6}, "refractive_index": {"mean": 1.664, "standard_error": 0.006, "cells": 4}, "static_dielectric_constant": {"mean": 8.662, "standard_error": 0.299, "cells": 4}, "tauc_gap_ev": {"mean": 5.238, "standard_error": 0.065, "cells": 4}, "mean_coordination": {"mean": 4.528, "standard_error": 0.041, "cells": 6}, "mean_bond_length_angstrom": {"mean": 1.853, "standard_error": 0.003, "cells": 6}, "formation_energy_ev_per_atom": {"mean": -3.178, "standard_error": 0.003, "cells": 6}, "reuss_lower_bound_on_youngs_modulus_gpa": 134.807, "neighbours": {"Al": {"O": {"number": 4.396, "median_distance_angstrom": 1.792}}, "Mg": {"O": {"number": 5.0, "median_distance_angstrom": 2.043}}, "O": {"Al": {"number": 2.468, "median_distance_angstrom": 1.792}, "Mg": {"number": 0.789, "median_distance_angstrom": 2.043}}}, "spectrum": {"note": "Near and below the gap it includes the defect states that so fast a quench leaves.", "photon_energy_ev": [4.2, 4.7, 5.2, 5.7, 6.2, 6.7, 7.2, 7.7, 8.2], "epsilon_2": [0.0, 0.003, 0.022, 0.068, 0.179, 0.332, 0.513, 0.735, 0.877]}, "notes_on_the_results": {"remarks": ["HSE06's highest filled and lowest empty levels at Γ, which may be a defect's, lie 5.16, 5.11, 5.46, 4.82 eV apart in the cells. It puts the six levels on each side of the gap 1.10 eV further apart, on average, than r²SCAN does.", "Tauc's line is fitted to the cells' mean r²SCAN spectrum of independent electrons, raised by that much, where α is 30,000 to 200,000 cm⁻¹. α first reaches 10,000 cm⁻¹ at 5.65 eV and 100,000 cm⁻¹ at 7.25 eV.", "The cells' own indices are 1.660, 1.670, 1.675, 1.649, and those cells' mean density is 3.064 g/cm³."]}, "run_times": ["melt and quench on the learned potential PET-MAD-S 1.6 (with VASP's single points, to correct its pressure), 6 runs (98 atoms): 5,177 to 6,874 s each on 4 vCPUs (AMD EPYC).", "r²SCAN+rVV10 relaxation in VASP, 6 runs (98 atoms): 170 to 338 s each on 16 vCPUs (AMD EPYC, Intel Xeon).", "r²SCAN response to a field in VASP, 4 runs (98 atoms): 381 to 921 s each on 16 vCPUs (AMD EPYC, Intel Xeon).", "r²SCAN+rVV10 force constants in VASP, 4 runs (98 atoms): 360 to 636 s each on 16 vCPUs (AMD EPYC, Intel Xeon).", "r²SCAN+rVV10 elastic constants in VASP, 6 runs (98 atoms): 518 to 887 s each on 16 vCPUs (AMD EPYC, Intel Xeon).", "HSE06 levels in VASP, 4 runs (98 atoms): 91 to 111 s each on 16 vCPUs (AMD EPYC, Intel Xeon).", "r²SCAN optical spectrum in VASP, 4 runs (98 atoms): 332 to 434 s each on 16 vCPUs (AMD EPYC)."]}